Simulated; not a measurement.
{"formula": "CsKAuF6", "space_group": "Cm", "property": "refractive index and optical absorption", "method": {"name": "r²SCAN by independent particles, moved to HSE06's gap, without excitons, local fields, phonons or spin–orbit coupling", "program": "dft", "known_error": "We have no test on magnets, and in our tests on 54 other crystals with direct gaps over 1.2 eV, it missed the refractive index measured below the gap by 3% on average."}, "notes": ["Spin–orbit coupling, which is left out, narrows the band gap by an estimated 0.05 eV, and may move the onsets by as much.", "The onsets share the error of HSE06's gap. We have no test on such magnets, and in our tests on 44 magnetic insulators of 3d metals HSE06 missed the measured gap by 0.7 eV on average.", "The remaining notes are on the crystal's structure and ground state.", "r²SCAN can choose the wrong magnetic order, or give one to a crystal that really has none."], "caution": "Some of these results are doubtful; see the notes after them.", "structure": {"cell": {"a": 10.894, "b": 5.964, "c": 4.864, "beta": 89.97}, "sites": [["Cs", "2a", 0, 0, 0], ["K", "2a", 0.3467, 0, 0.5536], ["Au", "2a", 0.671, 0, 0.2934], ["F", "2a", 0.4931, 0, 0.0862], ["F", "2a", 0.8414, 0, 0.5172], ["F", "4b", 0.0998, 0.2662, 0.5204], ["F", "4b", 0.2446, 0.2629, 0.0736]], "relaxed_in": "r²SCAN", "starting_structure": "a calculated one from the Alexandria database"}, "values": {"refractive_index_at_long_wavelengths": 1.67, "electronic_permittivity": 2.8, "refractive_index_at_589_nm": 1.72, "refractive_index_at_589_nm_by_polarisation": {"at 14° from c": 1.66, "along b": 1.69, "at 14° from a": 1.81}, "birefringence_at_long_wavelengths": 0.101, "birefringence_at_589_nm": 0.149, "abbe_number": null, "onset_of_direct_absorption_at_1_per_μm_eV": 2.65, "onset_above_band_gap_eV": 0.03, "onset_of_direct_absorption_at_10_per_μm_eV": 4.62, "direct_absorption_at_589_nm_per_μm": 0, "efficiency_of_an_ideal_solar_cell_0.5_μm_thick_by_direct_absorption_percent": 5.0}, "ground_state": {"method": "r²SCAN", "program": "dft", "energy_above_hull_meV_per_atom": 21, "magnetic_order": "antiferromagnetic"}, "notes_on_the_results": {"notes": ["Every transition is moved up by 1.39 eV, which makes the least direct gap 2.62 eV, as in HSE06. That is also its band gap.", "The transition across r²SCAN's least direct gap is forbidden or nearly so: its Kane energy 2|p|²/m is under 0.01 eV. No transition at that point up to 3.0 eV higher has a mean Kane energy of 1 eV.", "Some polarisation reaches 1 per μm at 2.64 eV, but from 3.24 to 4.07 eV none does, and only at 4.17 eV do they all. The first polarisation lies nearly perpendicular to the bc plane and the last along b, 90° apart. In between, the strongest absorption falls back to 0.00 per μm, at 3.38 eV.", "Up to 10 eV, the mean ε₂, smoothed by 0.1 eV, has peaks of 5.7 at 4.8 eV, 1.6 at 6.3 eV and 6.8 at 7.2 eV.", "The mean index rises by 0.0642 from 656 to 486 nm, for an Abbe number of 11.2, which doesn't count, since the crystal absorbs at or near those wavelengths.", "Sunlight (AM1.5G) offers 4.8 mA/cm² above the band gap of 2.62 eV, of which a film 500 nm thick on a mirror, with no reflection at its front, absorbs 2.4. With only the radiative loss of a perfect absorber with that gap, a film's efficiency would be 5.0%. That is as uncertain as the absorption near the edge.", "The shift exceeds the gap that it corrects, so the strength of the absorption near the edge is uncertain. Where that absorption is strong, the index is uncertain too, even at long wavelengths. In a magnet one shift for all transitions is crude, and those within an ion's own shell, which colour many such crystals, are missing. If p, d or f levels of Au form a band edge, spin–orbit coupling mixes them, which can brighten a weak or forbidden transition, though not one that parity forbids, and can shrink the spread between polarisations.", "A weaker band lies below the main absorption, and the onset at 1 per μm may be either's.", "The remaining notes are on the crystal's structure and ground state.", "Without a U, the gap in r²SCAN of a compound with moments on an open d shell can be several times too narrow."]}, "run_times": {"this_property": ["HSE06 single point with band energies (18 atoms, 30 k-points, bands at 5 k-points, spin-polarised): 2.8 min on 16 vCPUs (Intel Xeon).", "r²SCAN single point with independent-particle optics (18 atoms, 144 k-points, 143 bands, k·p interpolation between the k-points, spin-polarised): 2.2 min on 16 vCPUs (Intel Xeon).", "r²SCAN single point with independent-particle optics (18 atoms, 144 k-points, 1 k-point for the optics, 25 empty bands, spin-polarised): 27 s on 16 vCPUs (AMD EPYC).", "Together these used 86 vCPU-minutes."]}}